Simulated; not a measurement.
{"formula": "CaCu2Si", "space_group": "Cmcm", "property": "Bader charges", "method": {"name": "r²SCAN, with Bader's analysis of the density", "program": "our DFT code", "known_error": "In our tests on over 100 crystals, our DFT code's and VASP's mean charges of an element differed by 0.01 e in the median, and by about 0.3 e at most, in perchlorates, where our DFT code's match a calculation with all the electrons."}, "notes": ["A Bader charge is not an oxidation state: in a salt it's usually smaller, and in an alloy it also counts how the atoms share the space.", "Our own script averages the atoms' charges, and gives any maximum of the density on a bond between two like atoms of a non-metal or metalloid to those atoms.", "Electrons between the atoms, as in an electride, count as an atom's unless the density has a maximum there."], "structure": {"cell": {"a": 3.912, "b": 10.499, "c": 6.834}, "sites": [["Ca", "4c", 0, 0.0456, 0.25], ["Cu", "8f", 0, 0.3207, 0.0665], ["Si", "4c", 0, 0.7638, 0.25]], "relaxed_in": "r²SCAN", "starting_structure": "a calculated one from the Alexandria database"}, "values": {"mean_charges_e": {"Ca": 1.38, "Cu": -0.49, "Si": -0.39}, "mean_basin_volumes_Å3": {"Ca": 14.6, "Cu": 18.7, "Si": 18.2}}, "ground_state": {"method": "r²SCAN", "program": "our DFT code", "energy_above_hull_meV_per_atom": 51, "magnetic_order": "none"}, "notes_on_the_results": {"notes": ["The remaining notes are on the crystal's structure and ground state.", "The crystal lies 51 meV per atom above another structure of this formula, one from Alexandria in space group P6_3/mmc."]}, "run_times": {"this_property": ["Our DFT code, r²SCAN single point with Bader charges (8 atoms, 750 k-points): 47 s on 4 vCPUs (Intel Xeon)."]}}